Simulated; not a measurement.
{"formula": "FeTaTe3", "space_group": "P2_1/m", "property": "surface energy and work function", "of": {"face": "(1 0 0)", "termination": "Te, with Te at 0.66 Å and Te at 0.77 Å beneath it as cut"}, "method": {"name": "r²SCAN+rVV10 on a slab", "program": "dft", "known_error": "In our r²SCAN tests on four faces of Fe and Ni, work functions were 0.25 to 1.0 eV too low, and Fe's mean surface energy matched measurement; other magnets' are untested."}, "notes": ["The slab was started in the crystal's magnetic order, and no other was tried at the face.", "The surface stress is rough: in our test on one face of a metal, it went from 0.8 to 1.9 N/m with the mesh and the thickness.", "Layers, chains or molecules can stay where the learned potential left them, with forces under the limit, so the outer atoms' moves are unsure.", "The moments are sizes, for each element's outermost atoms, however deep those lie. Each is within a sphere whose radius is about 0.4 of its atom's shortest bond, so a change in that bond at the face changes the value by that alone.", "The cut breaks no bond between nearest neighbours.", "The slab is bare and stoichiometric. A learned potential (PET-OMat) chose its cut and starting positions, from which r²SCAN+rVV10 relaxed it. A reconstruction may have been missed, and no other thickness was tried.", "The values leave out spin–orbit coupling.", "The remaining notes are on the crystal's structure and ground state.", "r²SCAN's large moments can open a gap in a chalcogenide or pnictide of Fe, Co or Ni that is really a metal, as FeSe is, though a real gap may also be over twice as wide.", "r²SCAN+rVV10 can choose the wrong magnetic order, or give one to a crystal that really has none."], "values": {"surface_energy_J_per_m2": 0.17, "cleavage_energy_meV_per_A2": 21.7, "work_function_eV": 4.69, "tensile_surface_stress_averaged_over_directions_N_per_m": 0.1, "outer_atoms_move_out_from_slab_middle_A": {"Te": 0.02}, "moment_within_spheres_of_topmost_atoms_μB": {"Ta": 0.34, "Fe": 2.78}, "their_moment_within_spheres_in_the_crystal_μB": {"Ta": 0.34, "Fe": 2.78}}, "structure": {"cell": {"a": 7.625, "b": 3.692, "c": 10.415, "beta": 114.09}, "sites": [["Fe", "2e", 0.0342, 0.25, 0.402], ["Ta", "2e", 0.9607, 0.25, 0.8008], ["Te", "2e", 0.2285, 0.25, 0.6783], ["Te", "2e", 0.3239, 0.25, 0.3387], ["Te", "2e", 0.7865, 0.25, 0.0005]], "relaxed_in": "r²SCAN+rVV10", "starting_structure": "a calculated one from the Materials Project", "slab": {"atoms": 20, "thickness_A": 13.9, "surface_cell": {"a": 3.69, "b": 10.42, "gamma": 90.0}}}, "ground_state": {"method": "r²SCAN+rVV10", "program": "dft", "energy_above_hull_meV_per_atom": 0, "magnetic_order": "antiferromagnetic"}, "run_times": {"this_property": ["The learned potential PET-OMat, first guess at the structure, which DFT may not use (10 atoms): 9 s on 4 vCPUs (AMD EPYC).", "The learned potential PET-OMat, screening and relaxations of candidate slabs, 3 runs (at most 96 atoms): from 70 s (1 face) to 3.1 min (14 faces) on 16 vCPUs, summing to 5.7 min.", "r²SCAN+rVV10 relaxation in a fixed cell, 3 runs (spin-polarised, cell with vacuum): from 2.0 min (20 atoms, 40 k-points, 4 steps) to 3.8 min (30 atoms, 20 k-points, 6 steps) on 16 vCPUs (AMD EPYC), summing to 8.4 min.", "r²SCAN+rVV10 single point, 6 runs (spin-polarised): from 82 s (10 atoms, 840 k-points) to 2.8 min (30 atoms, 60 k-points, cell with vacuum) on 16 vCPUs (AMD EPYC), summing to 12 min.", "Together these used 6.9 vCPU-hours.", "These runs were for 3 cuts of its faces together."]}}